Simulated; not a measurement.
{"formula": "RbY(SeO4)2", "space_group": "P-3m1", "property": "refractive index and optical absorption", "method": {"name": "r²SCAN by independent particles, moved to HSE06's gap, without excitons, local fields, phonons or spin–orbit coupling", "program": "dft", "known_error": "In our tests on 54 crystals with direct gaps over 1.2 eV, it missed the refractive index measured below the gap by 3% on average, while Abbe numbers were about a quarter too high, and absorption near the edge was often only half the measured."}, "notes": ["The onsets share the error of HSE06's gap. In our tests on 19 crystals other than halides to which it gave over 6 eV, HSE06 missed the measured gap, mostly an edge of absorption, by 0.65 eV on average, and was usually too narrow.", "The remaining notes are on the crystal's structure and ground state.", "The gap in r²SCAN is typically 20 to 30% too narrow, by our tests."], "caution": "The crystal's structure or ground state is in some doubt; see the notes after the results.", "values": {"refractive_index_at_long_wavelengths": 1.59, "electronic_permittivity": 2.54, "refractive_index_at_589_nm": 1.61, "refractive_index_at_589_nm_by_polarisation": {"across c": 1.6, "along c": 1.63}, "birefringence_at_long_wavelengths": 0.027, "birefringence_at_589_nm": 0.027, "abbe_number": 54, "onset_of_direct_absorption_at_1_per_μm_eV": 6.67, "onset_above_band_gap_eV": 0.59, "onset_of_direct_absorption_at_10_per_μm_eV": 7.17, "direct_absorption_at_589_nm_per_μm": 0, "efficiency_of_an_ideal_solar_cell_0.5_μm_thick_by_direct_absorption_percent": 0.0}, "structure": {"cell": {"a": 5.67, "c": 8.031}, "sites": [["Rb", "1a", 0, 0, 0], ["Y", "1b", 0, 0, 0.5], ["Se", "2d", "1/3", "2/3", 0.2532], ["O", "2d", "1/3", "2/3", 0.0527], ["O", "6i", 0.1766, 0.8234, 0.3265]], "relaxed_in": "r²SCAN", "starting_structure": "a calculated one, made by putting other elements into a structure from the Materials Project or the Crystallography Open Database and relaxing it with the learned potential PET-OMat"}, "ground_state": {"method": "r²SCAN", "program": "dft", "energy_above_hull_meV_per_atom": 22, "magnetic_order": "none"}, "notes_on_the_results": {"notes": ["Every transition is moved up by 1.28 eV, which makes the least direct gap 6.15 eV, as in HSE06. The band gap in HSE06 is 6.08 eV, and without phonons nothing is absorbed between the two.", "The transition across r²SCAN's least direct gap, at Γ, is weak: its Kane energy 2|p|²/m is 0.02 eV, as a mean over polarisations (0.02 across c and 0.00 along c). That is summed over the 2 transitions within about 0.03 eV of the lowest. The first transition at that point whose mean Kane energy is 1 eV or more lies 1.04 eV higher.", "Direct absorption that is under 1 per μm, but can still matter in a thick piece, begins at the least direct gap of 6.15 eV.", "Some polarisation reaches 1 per μm at 6.66 eV, and at 6.83 eV all of them do, a spread of 0.17 eV. By axis, it is first reached at 6.66 eV across c and 6.83 eV along c.", "Up to 13 eV, the mean ε₂, smoothed by 0.1 eV, has peaks of 3.1 at 8.6 eV, 3.2 at 10.0 eV and 2.8 at 11.9 eV.", "The remaining notes are on the crystal's structure and ground state.", "The crystal lies 22 meV per atom above another structure of this formula, one built by analogy with a form of RbLuS₂O₈, in space group P2/c."]}, "run_times": {"this_property": ["HSE06 single point with band energies (12 atoms, 36 k-points, bands at 4 k-points): 29 s on 16 vCPUs (Intel Xeon).", "r²SCAN single point with independent-particle optics (12 atoms, 100 k-points, 100 bands, k·p interpolation between the k-points): 67 s on 4 vCPUs (Intel Xeon).", "r²SCAN single point with independent-particle optics (12 atoms, 100 k-points, 1 k-point for the optics, 32 empty bands): 21 s on 4 vCPUs (Intel Xeon).", "Together these used 14 vCPU-minutes."]}}